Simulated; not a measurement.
{"formula": "Y2CClF", "space_group": "P3m1", "property": "Bader charges", "method": {"name": "r²SCAN+rVV10, with Bader's analysis of the density", "program": "our DFT code", "known_error": "In our tests on over 100 crystals, our DFT code's and VASP's mean charges of an element differed by 0.01 e in the median, and by about 0.3 e at most, in perchlorates, where our DFT code's match a calculation with all the electrons."}, "notes": ["Sites are numbered by element in the order of the structure's list, and are given only where an element's atoms differ by 0.05 e or more.", "A Bader charge is not an oxidation state: in a salt it's usually smaller, and in an alloy it also counts how the atoms share the space.", "Our own script averages the atoms' charges, and gives any maximum of the density on a bond between two like atoms of a non-metal or metalloid to those atoms.", "The remaining notes are on the crystal's structure and ground state.", "The gap in r²SCAN+rVV10 is typically 20 to 30% too narrow, by our tests."], "caution": "The crystal's structure or ground state is in some doubt; see the notes after the results.", "structure": {"cell": {"a": 3.663, "c": 7.713}, "sites": [["Y", "1a", 0, 0, 0], ["Y", "1b", "1/3", "2/3", 0.3498], ["C", "1c", "2/3", "1/3", 0.1866], ["Cl", "1a", 0, 0, 0.5895], ["F", "1b", "1/3", "2/3", 0.8816]], "relaxed_in": "r²SCAN+rVV10", "starting_structure": "a calculated one from the Open Quantum Materials Database"}, "values": {"mean_charges_e": {"Y": 1.97, "C": -2.29, "Cl": -0.79, "F": -0.85}, "charges_of_unlike_sites_e": {"Y1": 2.05, "Y2": 1.89}, "mean_basin_volumes_Å3": {"Y": 13.9, "C": 20.2, "Cl": 27.4, "F": 14.1}}, "ground_state": {"method": "r²SCAN+rVV10", "program": "our DFT code", "energy_above_hull_meV_per_atom": 18, "magnetic_order": "none"}, "notes_on_the_results": {"notes": ["The remaining notes are on the crystal's structure and ground state.", "The crystal's strongest bonds, judged by their lengths, formed layers before its relaxation, and now form a three-dimensional network."]}, "run_times": {"this_property": ["Our DFT code, r²SCAN+rVV10 single point with Bader charges (5 atoms, 500 k-points): 12 s on 4 vCPUs (Intel Xeon)."]}}